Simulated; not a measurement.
{"formula": "KDyS2", "space_group": "R-3m", "property": "point defect", "of": {"defect": "K on Dy's site"}, "method": {"name": "DD-RSH-CAM supercell at one k-point, with the atoms held where r²SCAN+rVV10 left them after a search in PBEsol, and corrected for its size", "program": "VASP 6.6.1, with our DFT code for the band gap and the permittivities, and pydefect 0.10.1 for the correction"}, "notes": ["Charges from 0 to −2 were calculated, in a supercell of 48 atoms whose images lie 11.1 Å apart. There, at one mean-value k-point, away from Γ, VASP relaxed nine defect structures with PBEsol, and then, with r²SCAN+rVV10, the best at each charge that the defect held. A relaxation stops, often at its first step in the second functional, once it is predicted to gain under 4 meV more in the first or 8 meV in the second, and that gain is counted. One that runs out of steps may have up to 50 meV left. The size correction (after Kumagai and Oba) uses a static permittivity of 6.9 to 13.2 by axis.", "This K has no valence electron left to give once the defect's charge is −2, so at 0 the further holes are on the host's atoms. Only the nearest neighbours are listed, so longer bonds may be left out.", "The remaining notes are on the crystal's structure and ground state.", "Dy is calculated as trivalent, with its 4f electrons held in the core, so their moment and levels are left out. Its PAW file is pslibrary's, regenerated with an added f projector that was set by agreement with VASP.", "The gap in r²SCAN+rVV10 is usually too narrow, but the 4f levels that are left out, above all Pr's and Tb's, can really lie inside a wide gap, and make the real one narrower still."], "caution": "Some of these results are doubtful; see the notes after them.", "structure": {"cell": {"a": 4.016, "c": 21.791}, "sites": [["K", "3a", 0, 0, 0], ["Dy", "3b", 0, 0, 0.5], ["S", "6c", 0, 0, 0.2347]], "relaxed_in": "r²SCAN+rVV10", "starting_structure": "a measured one from the Crystallography Open Database"}, "values": {"host_band_gap_eV": 3.97, "stable_charges": [0, -1, -2], "further_charges_may_be_stable": true, "transition_levels": [{"charges": "0/-1", "above_valence_band_eV": 0.9, "below_conduction_band_eV": 3.07}, {"charges": "-1/-2", "above_valence_band_eV": 0.94, "below_conduction_band_eV": 3.03}]}, "ground_state": {"method": "r²SCAN+rVV10", "program": "our DFT code", "energy_above_hull_meV_per_atom": 0, "magnetic_order_without_4f_moments": "none"}, "notes_on_the_results": {"notes": ["VASP then ran DD-RSH-CAM on three of the defect's structures and on the perfect cell, with the atoms held. Those are the states that were stable in r²SCAN or might become so, and the hybrid hasn't tested any other charge. The valence-band top is the perfect cell's highest level, moved by r²SCAN's step from its k-point to the true top, and the gap of 4.0 eV is DD-RSH-CAM's by our DFT code. The 4f electrons of Dy are held in the core, so any band edge, level or trapping that they would bring is left out. DD-RSH-CAM's share of exact exchange falls from 100% at short range to 22% at long range, which is the inverse of the crystal's electronic permittivity, and is half way between at 0.4 Å.", "As the Fermi level rises through the gap, the defect's charge goes from 0 to −1, then −2. (0/−1) lies 0.90 eV above the valence-band top and 3.07 eV below the conduction-band bottom. (−1/−2) lies 0.94 eV above the valence-band top and 3.03 eV below the conduction-band bottom. No positive state was found to be stable in the gap.", "Counting from the valence-band top, the study from r²SCAN+rVV10's energies, in HSE06's gap of 3.2 eV, has (0/−1) not settled; (−1/−2) at 0.95 eV. That puts (−1/−2) 2.26 eV below HSE06's conduction-band bottom. That study's energy at a charge of −1 isn't plain r²SCAN's, whose self-interaction tends to spread a carrier. The trapped hole's energy is taken from its orbital, as calculated in the same structure without that carrier.", "At a charge of −2, it has 6 S at 3.01 Å, where Dy had 6 S at 2.75 Å. At a charge of −1, with one unpaired electron and 65% of the atoms' spin on one S, it has 6 S at 2.99 to 3.03 Å, where Dy had 6 S at 2.75 Å. At a charge of 0, it has 6 S at 2.80 to 3.03 Å, where Dy had 6 S at 2.75 Å, and lies 0.5 Å off the site, and 2 S atoms have moved 0.8 Å off their sites, and two S have formed a bond of 2.18 Å.", "With self-interaction taken out, the study in r²SCAN traps a hole 0.95 eV from the valence-band top, at a charge of −1. Methods can differ by half an eV or more on such a carrier, even on one structure.", "No run was made at a positive charge, since the search stops where PBEsol shows no level of the defect's own for more holes, so such a state isn't ruled out.", "The charge −1 is stable by only 0.02 eV, which is within this method's error, so it may not be stable at all.", "The remaining notes are on the crystal's structure and ground state.", "Learned potentials relaxed some other structures of this formula and put them higher, and DFT didn't calculate them, so one may still be lower."], "on_the_method": {"known_error": "This sort of defect wasn't checked systematically, but donors' levels deeper than 0.1 eV were 0.4 eV from measured ones on average, and anion vacancies' 0.2 eV."}}, "run_times": {"this_property": ["Our DFT code, r²SCAN DFPT permittivity and Born charges with their ground state (4 atoms, 108 k-points, 256-point k-mesh for the field's response in a reduced basis, 400-point k-mesh for the sum of the electric susceptibility): 89 s on 4 vCPUs (AMD EPYC).", "Our DFT code, RPA@r²SCAN dielectric matrix at one q-point with its ground state (4 atoms, 4 k-points, 911 empty bands, 150 eV screening cutoff): 4 s on 16 vCPUs (AMD EPYC).", "Our DFT code, DD-RSH-CAM single point (4 atoms, 108 k-points): 16 s on 16 vCPUs (Intel Xeon).", "Our DFT code, r²SCAN single point, 2 runs (4 atoms): 6 s (108 k-points) and 8 s (400 k-points) on 4 vCPUs (AMD EPYC).", "Our DFT code, r²SCAN single point with band energies, 3 runs (4 atoms): from 6 s (108 k-points, bands at 8 k-points) to 8 s (108 k-points, bands at 68 k-points) on 4 vCPUs (AMD EPYC), summing to 20 s.", "Our DFT code, HSE06 single point (4 atoms, 108 k-points): 11 s on 16 vCPUs (AMD EPYC).", "Our DFT code, r²SCAN DFPT Γ-point phonons, permittivity and Born charges with their ground state (4 atoms, 108 k-points, 256-point k-mesh for the field's response in a reduced basis, 400-point k-mesh for the sum of the electric susceptibility): 2.8 min on 4 vCPUs (AMD EPYC).", "pydefect, finite-size charge corrections, 15 runs: 2 to 3 s each on 4 vCPUs (AMD EPYC), summing to 36 s.", "Its runs, timed or not, include those on the perfect crystal, and the semilocal search for the defect's structures."]}}